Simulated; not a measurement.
{"formula": "Y3Sc4Ir4", "space_group": "Immm", "property": "electric field gradients and quadrupole couplings", "method": {"name": "r²SCAN", "program": "dft", "known_error": "These runs use's own PAW data, which differ from the ground state's."}, "notes": ["The gradients are for atoms at rest. Vzz is the tensor's principal value of largest size. A coupling is the size of eQVzz/h, for the isotope's tabulated quadrupole moment Q (Stone, IAEA, INDC(NDS)-0833, 2021). A site's number counts its element's sites in the structure's order.", "Spin–orbit coupling is left out, which can move the gradients at and beside Ir. In our tests it moved some heavy elements' by next to nothing, and Bi's in Bi₂Se₃ by over half."], "caution": "Some of these results are doubtful; see the notes after them.", "values": {"sites": {"Y1": {"Vzz_1e21_V_per_m2": 5.37, "asymmetry": 0.41}, "Y2": {"Vzz_1e21_V_per_m2": 6.52, "asymmetry": 0.83}, "Sc": {"Vzz_1e21_V_per_m2": -0.93, "asymmetry": 0.48, "isotope": "45Sc", "quadrupole_coupling_size_MHz": 4.92, "highest_NQR_line_MHz": 1.03}, "Ir1": {"Vzz_1e21_V_per_m2": 33.2, "asymmetry": 0.75, "Vzz_axis": "along c", "isotope": "191Ir", "quadrupole_coupling_size_MHz": 655, "highest_NQR_line_MHz": 357}, "Ir2": {"Vzz_1e21_V_per_m2": 23.0, "asymmetry": 0.51, "Vzz_axis": "along a", "isotope": "191Ir", "quadrupole_coupling_size_MHz": 454, "highest_NQR_line_MHz": 236}}}, "structure": {"cell": {"a": 3.865, "b": 8.248, "c": 14.752}, "sites": [["Y", "2a", 0, 0, 0], ["Y", "4j", 0.5, 0, 0.3927], ["Sc", "8l", 0, 0.3101, 0.332], ["Ir", "4h", 0, 0.2042, 0.5], ["Ir", "4i", 0, 0, 0.2346]], "relaxed_in": "r²SCAN", "starting_structure": "a calculated one from the Alexandria database"}, "ground_state": {"method": "r²SCAN", "program": "dft", "energy_above_hull_meV_per_atom": 77, "magnetic_order": "none"}, "notes_on_the_results": {"notes": ["By Löwdin's projections in the DFT code, Ir1's d orbitals hold 8.22 electrons, and dxy + dx²−y² − (dxz + dyz)/2 − dz² is +0.01, with z along the axis of Vzz; Ir2's d orbitals hold 8.21 electrons, and dxy + dx²−y² − (dxz + dyz)/2 − dz² is +0.01, with z along the axis of Vzz. These counts move charge from anions to cations, so they compare only between sites with like neighbours, and to about 0.03 electron. A positive imbalance makes Vzz more positive, but uneven p orbitals, which aren't counted, often outweigh it.", "The gradient at Ir1 and Ir2 is less sure than the known error says.", "At Y1, Y2 and Sc, a coarser mesh of k-points may change the gradient by up to a quarter, or by 0.04 × 10²¹ V/m² where it is small.", "Where the asymmetry is near 1, Vzz's sign and axis say little."]}, "run_times": {"this_property": ["r²SCAN single point with electric field gradients (11 atoms, 960 k-points): 2.6 min on 4 vCPUs (Intel Xeon).", "r²SCAN single point with electric field gradients on a coarser k-mesh as a check (11 atoms, 400 k-points): 46 s on 4 vCPUs (Intel Xeon).", "r²SCAN single point (11 atoms, 400 k-points): 39 s on 4 vCPUs (AMD EPYC).", "Together these used 16 vCPU-minutes."]}}